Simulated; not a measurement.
{"formula": "K2MgH4", "space_group": "I4/mmm", "property": "infrared spectrum", "method": {"name": "r²SCAN, from the harmonic vibrations at Γ and the Born charges", "program": "dft", "known_error": "In our tests of r²SCAN on 200 measured infrared and Raman lines of 41 crystals, half of the frequencies were within 1.6% and nine in ten within 7%, soft ones worst, but no intensity was compared with a measurement."}, "notes": ["By symmetry, the optical modes are 2A1g + 2Eg, seen in Raman spectra alone; 3A2u + 4Eu, seen in infrared spectra alone; and B2u, seen in neither.", "Only a few kinds of bond are examined in naming a mode's motion, so it may also stretch others.", "The lines are at their harmonic, transverse frequencies. Stability away from Γ wasn't calculated. Intensities are areas, averaged over directions and for a mole of the formula as it's written. A relative one has the largest as 100, and is null where symmetry forbids the line. Brackets give the direction of the field that is absorbed. Only the main shares of the kinetic energy are given.", "The remaining notes are on the crystal's structure and ground state.", "The gap in r²SCAN is typically 20 to 30% too narrow, by our tests."], "values": {"infrared_active_lines": 7, "strongest_line_cm-1": 585, "its_intensity_km_per_mol": 5474, "total_intensity_km_per_mol": 10896, "highest_polar_longitudinal_frequency_cm-1": 1249, "lines": [{"frequency_cm-1": 113, "symmetry": "Eg", "relative_intensity": null, "raman_active": true, "kinetic_energy": "K 100%"}, {"frequency_cm-1": 154, "symmetry": "A1g", "relative_intensity": null, "raman_active": true, "kinetic_energy": "K 100%"}, {"frequency_cm-1": 193, "symmetry": "Eu (⊥ c)", "relative_intensity": 0, "raman_active": false, "kinetic_energy": "Mg 71%, K 26%"}, {"frequency_cm-1": 201, "symmetry": "A2u (∥ c)", "relative_intensity": 1, "raman_active": false, "kinetic_energy": "Mg 68%, K 26%"}, {"frequency_cm-1": 585, "symmetry": "Eu (⊥ c)", "relative_intensity": 100, "raman_active": false, "kinetic_energy": "H 95%"}, {"frequency_cm-1": 644, "symmetry": "Eg", "relative_intensity": null, "raman_active": true, "kinetic_energy": "H 100%"}, {"frequency_cm-1": 662, "symmetry": "Eu (⊥ c)", "relative_intensity": 17, "raman_active": false, "kinetic_energy": "H 99%"}, {"frequency_cm-1": 715, "symmetry": "A2u (∥ c)", "relative_intensity": 53, "raman_active": false, "kinetic_energy": "H 91%"}, {"frequency_cm-1": 722, "symmetry": "B2u", "relative_intensity": null, "raman_active": false, "kinetic_energy": "H 100%"}, {"frequency_cm-1": 991, "symmetry": "A2u (∥ c)", "relative_intensity": 6, "raman_active": false, "kinetic_energy": "H 100%", "motion": "stretches Mg–H"}, {"frequency_cm-1": 1036, "symmetry": "A1g", "relative_intensity": null, "raman_active": true, "kinetic_energy": "H 100%", "motion": "stretches Mg–H"}, {"frequency_cm-1": 1187, "symmetry": "Eu (⊥ c)", "relative_intensity": 21, "raman_active": false, "kinetic_energy": "H 99%", "motion": "stretches Mg–H"}]}, "structure": {"cell": {"a": 4.009, "c": 13.529}, "sites": [["K", "4e", 0, 0, 0.3558], ["Mg", "2a", 0, 0, 0], ["H", "4c", 0, 0.5, 0], ["H", "4e", 0, 0, 0.1479]], "relaxed_in": "r²SCAN", "starting_structure": "a measured one, of the deuterated compound, from the Crystallography Open Database"}, "ground_state": {"method": "r²SCAN", "program": "dft", "energy_above_hull_meV_per_atom": 0, "magnetic_order": "none"}, "notes_on_the_results": {"notes": ["The Born charges, as means over directions and each element's atoms, are 0.97 for K, 1.77 for Mg and −0.93 for H. A line's dipole needn't follow from the mean Born charges, since their principal values run from −1.23 to −0.71 for H."]}, "run_times": {"this_property": ["r²SCAN DFPT Γ-point phonons, permittivity and Born charges with their ground state (7 atoms, 100 k-points, further k-points of its own for the field's response): 17 s on 4 vCPUs (AMD EPYC)."]}}